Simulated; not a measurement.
{"formula": "K3DyY2O6", "space_group": "C2/m", "property": "refractive index and optical absorption", "method": {"name": "r²SCAN by independent particles, moved to HSE06's gap, without excitons, local fields, phonons or spin–orbit coupling", "program": "our DFT code", "known_error": "We have no test with 4f electrons held in the core, and in our tests on 54 other crystals with direct gaps over 1.2 eV, it missed the refractive index measured below the gap by 3% on average."}, "notes": ["The 4f electrons of Dy are held in the core, so every transition from or to them is missing, and the real crystal can absorb light below these onsets.", "Coordinates of k are in the reciprocal axes of the conventional cell.", "The remaining notes are on the crystal's structure and ground state.", "Dy is calculated as trivalent, with its 4f electrons held in the core, so their moment and levels are left out. Its PAW file is pslibrary's, regenerated with an added f projector that was set by agreement with VASP.", "The gap in r²SCAN is usually too narrow, but the 4f levels that are left out, above all Pr's and Tb's, can really lie inside a wide gap, and make the real one narrower still."], "values": {"refractive_index_at_long_wavelengths": 1.8, "electronic_permittivity": 3.23, "refractive_index_at_589_nm": 1.82, "refractive_index_at_589_nm_by_polarisation": {"perpendicular to the ab plane": 1.78, "along b": 1.85, "along a": 1.85}, "birefringence_at_long_wavelengths": 0.068, "birefringence_at_589_nm": 0.073, "abbe_number": 43, "onset_of_direct_absorption_at_1_per_μm_eV": 5.82, "onset_above_band_gap_eV": 0.23, "onset_of_direct_absorption_at_10_per_μm_eV": 5.96, "direct_absorption_at_589_nm_per_μm": 0, "efficiency_of_an_ideal_solar_cell_0.5_μm_thick_by_direct_absorption_percent": 0.0}, "structure": {"cell": {"a": 5.984, "b": 10.365, "c": 6.508, "beta": 107.85}, "sites": [["K", "2a", 0, 0, 0], ["K", "4g", 0, 0.3334, 0], ["Dy", "2d", 0, 0.5, 0.5], ["Y", "4h", 0, 0.1667, 0.5], ["O", "4i", 0.2289, 0, 0.6863], ["O", "8j", 0.2287, 0.3334, 0.6863]], "relaxed_in": "r²SCAN", "starting_structure": "a calculated one from the Alexandria database"}, "ground_state": {"method": "r²SCAN", "program": "our DFT code", "energy_above_hull_meV_per_atom": 0, "magnetic_order_without_4f_moments": "none"}, "notes_on_the_results": {"notes": ["Every transition is moved up by 1.06 eV, which makes the least direct gap 5.69 eV, as in HSE06. The band gap in HSE06 is 5.59 eV, and without phonons nothing is absorbed between the two.", "The transition across r²SCAN's least direct gap, at the zone-boundary point k = (0.5, 0.5, −0.5), is weak: its Kane energy 2|p|²/m is 0.02 eV, as a mean over polarisations. The first transition at that point whose mean Kane energy is 1 eV or more lies 0.15 eV higher.", "The polarisations' onsets lie close together: their spread, from where one reaches 1 per μm to where all do, is 0.02 eV.", "Up to 13 eV, the mean ε₂, smoothed by 0.1 eV, has peaks of 2.9 at 7.1 eV, 2.9 at 8.1 eV, 4.2 at 10.0 eV and 4.4 at 11.6 eV.", "The onsets share the error of HSE06's gap. In our tests on crystals other than halides to which it gave 4 to 6 eV, HSE06 missed 14 measured band gaps by 0.4 eV on average, nearly always too narrow, and 28 edges of absorption by as much, either way."]}, "run_times": {"this_property": ["Our DFT code, HSE06 single point with band energies (12 atoms, 30 k-points, bands at 6 k-points): 80 s on 16 vCPUs (Intel Xeon).", "Our DFT code, r²SCAN single point with independent-particle optics (12 atoms, 100 k-points, 103 bands, k·p interpolation between the k-points): 77 s on 4 vCPUs (Intel Xeon).", "Our DFT code, r²SCAN single point with independent-particle optics (12 atoms, 100 k-points, 1 k-point for the optics, 40 empty bands): 24 s on 4 vCPUs (Intel Xeon).", "Together these used 28 vCPU-minutes."]}}